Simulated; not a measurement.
{"formula": "ZrO", "space_group": "P-62m", "property": "vacancy", "of": {"defect": "Zr vacancy", "charge": 0}, "method": {"name": "r²SCAN supercell, relaxed in a fixed cell", "program": "dft", "known_error": "In 25 pure metals the vacancy's energy was 0.3 eV from the measured one on average and up to 1.1 eV off; no alloy or metallic compound was checked, and of magnetic compounds only two oxides, whose O vacancies were 0.3 and 0.9 eV too high."}, "notes": ["An element's sites are numbered in the order in which the structure lists them."], "caution": "The crystal's structure or ground state is in some doubt; see the notes after the results.", "values": {"formation_energy_with_its_atom_put_in_its_element_eV": null, "element_as": null, "change_of_net_moment_muB": null}, "structure": {"cell": {"a": 5.285, "c": 3.192}, "sites": [["Zr", "1a", 0, 0, 0], ["Zr", "2d", "1/3", "2/3", 0.5], ["O", "3f", 0.4057, 0, 0]], "relaxed_in": "r²SCAN", "starting_structure": "a calculated one from the Materials Cloud three-dimensional crystals database, as copied in the data set Massive Atomic Diversity"}, "ground_state": {"method": "r²SCAN", "program": "dft", "energy_above_hull_meV_per_atom": 0, "magnetic_order": "none"}, "notes_on_the_results": {"notes": ["Its energy isn't settled. The electrons or holes that it frees crowd the bands of so small a supercell, which can make its energy far too high. In a supercell of 54 atoms that repeats every 9.6 Å, the calculation gave 2.50 eV for the vacancy on Zr2, against ω-Zr (space group P6/mmm, lower in r²SCAN than its usual form). A lone vacancy's energy in this crystal may be very different, so nothing here counts as a value. A learned potential (PET-OMat) gave DFT its first guess.", "The remaining notes are on the crystal's structure and ground state.", "The ground state's bands, in r²SCAN, touch or overlap only slightly, and that functional can close a real gap."]}, "run_times": {"this_property": ["The learned potential PET-OMat, relaxations of a supercell with a vacancy (53 atoms, 2 defect positions): 23 s on 16 vCPUs (AMD EPYC).", "r²SCAN relaxation in a fixed cell, 2 runs (3×3×3 k-mesh): 2.2 min (53 atoms, 6 steps) and 2.5 min (54 atoms, 3 steps) on 16 vCPUs.", "r²SCAN single point, 4 runs (53 atoms): from 12 s (3×3×3 k-mesh) to 2.6 min (6×6×6 k-mesh) on 16 vCPUs, summing to 5.2 min.", "r²SCAN single point, 2 runs (6 atoms): 4 s (243 k-points) and 20 s (1,944 k-points) on 4 vCPUs (AMD EPYC).", "Together these used 2.8 vCPU-hours.", "Its runs, timed or not, include those on the perfect crystal, but not any shared ones behind its element's energy."]}}